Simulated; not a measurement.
{"formula": "InVO4", "space_group": "Pnc2", "property": "orbital make-up of the electronic states", "method": {"name": "r²SCAN, with Löwdin's projections of the states", "program": "our DFT code", "known_error": "In our tests on 61 crystals, our DFT code and VASP agreed within 0.05 eV on a centre and 1 point on a share nine times in ten, but another choice of orbitals often changes a share by 10 to 60% of itself, and typically moves a centre by 0.1 eV, or by 0.3 for an early metal's d and 0.7 for a metal's p."}, "notes": ["Our DFT code projects the states on free atoms' orbitals, made orthogonal by Löwdin's method, and our own script averages over energy, so counts and shares are approximate.", "A shell's centre is the mean energy of the middle 80% of its filled states, over all its element's atoms, and its marks are the means around their 10% and 90% points. Its count includes its share of the bonds, so a formally empty shell has one too.", "What a shell has below the lowest energy that is counted, as in the 2s bands of N, O and F, is left out, so its count can be short.", "Energies are from the valence-band top, and states are counted down to −12 eV, or −17 for In 5s. A shell may have gaps between its marks, so its centre is a mean and needn't be a level. Weight in a distant band can pull a mark far out, and the centre too.", "The shares of the highest filled and the lowest empty state are means over any states that are degenerate with them. Those within 0.3 eV can differ, since a flatter band nearby can outweigh that state.", "The rest of the states lies in shells that aren't named, such as most elements' outer s, or in no orbital, as between the atoms. Most metals' empty p shells aren't projected on, so their neighbours' counts and shares take in part of that weight.", "These states are calculated without spin–orbit coupling, which would split In 5p.", "The remaining notes are on the crystal's structure and ground state.", "In our tests on thirteen oxides of pentavalent V, the gap in r²SCAN was from 13% narrower than the measured one to 30% wider, and more often wider."], "structure": {"cell": {"a": 4.983, "b": 4.666, "c": 5.879}, "sites": [["In", "2a", 0, 0, 0], ["V", "2b", 0.5, 0, 0.3796], ["O", "4c", 0.2053, 0.1985, 0.2897], ["O", "4c", 0.35, 0.7393, 0.057]], "relaxed_in": "r²SCAN", "starting_structure": "a calculated one from the Alexandria database"}, "values": {"filled_shells": {"In 5s": {"electrons_per_atom": 0.5, "centre_eV": -5.0, "lower_mark_eV": -5.7, "upper_mark_eV": -2.5}, "In 5p": {"electrons_per_atom": 0.6, "centre_eV": -3.46, "lower_mark_eV": -4.8, "upper_mark_eV": -1.4}, "V 3d": {"electrons_per_atom": 2.9, "centre_eV": -3.34, "lower_mark_eV": -4.9, "upper_mark_eV": -1.5}, "O 2p": {"electrons_per_atom": 4.8, "centre_eV": -2.32, "lower_mark_eV": -4.6, "upper_mark_eV": -0.4}}, "shares_within_0.3_eV_of_the_valence_band_top_percent": {"O 2p": 95, "V 3d": 2, "In 5p": 1, "the rest": 2}, "shares_within_0.3_eV_of_the_conduction_band_bottom_percent": {"V 3d": 72, "O 2p": 18, "In 5s": 4, "In 5p": 2, "the rest": 4}, "shares_of_the_highest_filled_state_percent": {"O 2p": 96, "V 3d": 1, "In 5p": 1, "the rest": 2}, "shares_of_the_lowest_empty_state_percent": {"V 3d": 74, "O 2p": 16, "In 5s": 6, "the rest": 4}}, "ground_state": {"method": "r²SCAN", "program": "our DFT code", "energy_above_hull_meV_per_atom": 60, "magnetic_order": "none"}, "notes_on_the_results": {"notes": ["The remaining notes are on the crystal's structure and ground state.", "The crystal lies 60 meV per atom above another structure of this formula, a measured one (COD 2106117) in space group Cmcm."]}, "run_times": {"this_property": ["Our DFT code, r²SCAN single point with density of states (12 atoms, 150 k-points, 1,320-point k-mesh for the density of states): 21 s on 16 vCPUs (AMD EPYC)."]}}